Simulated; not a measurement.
{"formula": "TaNb5Ru6", "space_group": "Cmmm", "property": "electric field gradients and quadrupole couplings", "method": {"name": "r²SCAN", "program": "dft", "known_error": "In our tests on 74 crystals, 83 quadrupole couplings of various elements lay typically 10% from the measured ones, and within 25% four times in five, though small ones can be far off."}, "notes": ["The gradients are for atoms at rest. Vzz is the tensor's principal value of largest size. A coupling is the size of eQVzz/h, for the isotope's tabulated quadrupole moment Q (Stone, IAEA, INDC(NDS)-0833, 2021). A site's number counts its element's sites in the structure's order.", "Spin–orbit coupling is left out, which can move the gradients at and beside Ta. In our tests it moved some heavy elements' by next to nothing, and Bi's in Bi₂Se₃ by over half."], "caution": "Some of these results are doubtful; see the notes after them.", "values": {"sites": {"Ta": {"Vzz_1e21_V_per_m2": 2.64, "asymmetry": 0.37, "isotope": "181Ta", "quadrupole_coupling_size_MHz": 203, "highest_NQR_line_MHz": 42.8}, "Nb1": {"Vzz_1e21_V_per_m2": 0.12, "asymmetry": 0.03, "Vzz_axis": "along a", "isotope": "93Nb", "quadrupole_coupling_size_MHz": 0.934, "highest_NQR_line_MHz": 0.156}, "Nb2": {"Vzz_1e21_V_per_m2": 1.03, "asymmetry": 0.18, "Vzz_axis": "along c", "isotope": "93Nb", "quadrupole_coupling_size_MHz": 7.97, "highest_NQR_line_MHz": 1.33}, "Nb3": {"Vzz_1e21_V_per_m2": -0.33, "asymmetry": 0.25, "Vzz_axis": "along c", "isotope": "93Nb", "quadrupole_coupling_size_MHz": 2.53, "highest_NQR_line_MHz": 0.419}, "Ru1": {"Vzz_1e21_V_per_m2": -0.5, "asymmetry": 0.8, "isotope": "101Ru", "quadrupole_coupling_size_MHz": 5.59, "highest_NQR_line_MHz": 1.53}, "Ru2": {"Vzz_1e21_V_per_m2": 1.02, "asymmetry": 0.32, "isotope": "101Ru", "quadrupole_coupling_size_MHz": 11.3, "highest_NQR_line_MHz": 3.32}}}, "structure": {"cell": {"a": 4.313, "b": 12.941, "c": 6.816}, "sites": [["Ta", "2a", 0, 0, 0], ["Nb", "2d", 0, 0, 0.5], ["Nb", "4i", 0, 0.3332, 0], ["Nb", "4j", 0, 0.3335, 0.5], ["Ru", "4l", 0, 0.5, 0.2305], ["Ru", "8n", 0, 0.1663, 0.232]], "relaxed_in": "r²SCAN", "starting_structure": "a calculated one from the Alexandria database"}, "ground_state": {"method": "r²SCAN", "program": "dft", "energy_above_hull_meV_per_atom": 68, "magnetic_order": "none"}, "notes_on_the_results": {"notes": ["At Nb1, a coarser mesh of k-points changes the gradient by 24%.", "At Nb3, a coarser mesh of k-points changes the gradient by 11%.", "By Löwdin's projections, Nb1's d orbitals hold 4.17 electrons, and dxy + dx²−y² − (dxz + dyz)/2 − dz² is −0.01, with z along the axis of Vzz; Nb2's d orbitals hold 4.13 electrons, and dxy + dx²−y² − (dxz + dyz)/2 − dz² is +0.04, with z along the axis of Vzz; Nb3's d orbitals hold 4.17 electrons, and dxy + dx²−y² − (dxz + dyz)/2 − dz² is +0.01, with z along the axis of Vzz. These counts move charge from anions to cations, so they compare only between sites with like neighbours, and to about 0.03 electron. A positive imbalance makes Vzz more positive, but uneven p orbitals, which aren't counted, often outweigh it.", "At Ta, Ru1 and Ru2, a coarser mesh of k-points may change the gradient by up to a quarter, or by 0.04 × 10²¹ V/m² where it is small.", "The remaining notes are on the crystal's structure and ground state.", "Started from a learned potential's guess instead, DFT relaxes the crystal into another form, with space group Cmmm and 15.83 Å³ per atom, which is 4 meV per atom lower.", "The crystal lies 68 meV per atom above another structure of this formula, one built by analogy with a form of Nb₅Ru₆Ge, in space group Immm."]}, "run_times": {"this_property": ["r²SCAN single point with electric field gradients, 2 runs (12 atoms): 13 s (480 k-points) and 38 s (1,050 k-points) on 16 vCPUs (Intel Xeon).", "r²SCAN single point (12 atoms, 480 k-points): 23 s on 16 vCPUs (Intel Xeon).", "Together these used 20 vCPU-minutes."]}}